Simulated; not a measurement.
{"material": "amorphous As₃₇Te₄₀Se₂₃", "nominal_atomic_percent": {"As": 37.0, "Se": 23.0, "Te": 40.0}, "how_its_cells_were_made": "A learned potential (a NEP) cooled 6 melts of about 99 atoms (starting temperature 1200 K) at 0.7 K/ps, under 0.3 GPa, and another, PET-MAD, annealed them. VASP, in r²SCAN+rVV10 without spin, then relaxed each glass's atoms and volume at 0 K. The melts were cooled under a load, which was chosen to bring six trial glasses near their measured densities. So fast a quench leaves more disorder than a real glass has, and the composition may really crystallise or unmix.", "cell": "Number 5 of 6. One cell's values scatter about the glass's.", "atoms_in_the_cell": {"As": 38, "Se": 23, "Te": 41}, "structure": {"method": "A learned potential's quench, last relaxed in r²SCAN+rVV10 by our DFT code.", "cubic_cell_side_angstrom": 14.845, "positions_angstrom": {"As": [[1.82, 5.83, 3.9], [3.03, 0.65, 13.06], [2.23, 2.51, 2.23], [3.67, 11.19, 2.09], [9.14, 12.34, 1.83], [5.98, 9.42, 5.61], [6.99, 11.73, 12.53], [10.52, 9.39, 0.78], [6.19, 0.29, 6.19], [10.37, 1.52, 14.28], [3.92, 13.23, 13.68], [14.31, 1.65, 9.63], [13.41, 8.45, 6.18], [7.9, 7.43, 3.49], [6.93, 10.52, 9.34], [12.34, 13.32, 0.37], [7.65, 7.61, 5.96], [9.78, 4.62, 5.71], [8.54, 10.26, 11.21], [11.81, 8.5, 13.68], [6.32, 5.59, 6.53], [9.91, 5.91, 1.0], [13.3, 10.94, 10.4], [14.81, 5.42, 7.54], [5.97, 13.19, 3.18], [6.27, 5.58, 3.0], [13.14, 5.5, 5.66], [0.8, 8.58, 3.0], [3.32, 3.93, 14.03], [10.71, 2.76, 12.12], [14.26, 4.01, 12.52], [12.8, 13.46, 8.18], [1.9, 12.42, 10.83], [12.0, 4.42, 13.51], [2.05, 9.78, 4.92], [5.45, 13.56, 9.52], [5.62, 1.27, 9.46], [5.12, 11.14, 10.97]], "Se": [[4.88, 1.98, 7.3], [9.76, 11.4, 14.51], [12.16, 0.82, 8.98], [11.95, 2.96, 0.62], [11.82, 14.69, 13.3], [14.39, 13.05, 10.89], [1.95, 11.96, 13.2], [7.12, 13.34, 1.02], [11.31, 12.08, 9.54], [4.26, 8.46, 4.2], [8.68, 7.87, 0.25], [1.18, 10.01, 8.7], [13.3, 9.18, 2.85], [10.16, 6.62, 3.29], [3.49, 13.49, 1.19], [7.81, 12.83, 4.68], [7.66, 12.8, 8.87], [4.24, 2.43, 0.87], [8.44, 1.18, 6.35], [14.43, 4.89, 3.72], [4.97, 5.75, 14.01], [2.4, 11.98, 3.98], [2.69, 14.73, 10.79]], "Te": [[13.26, 4.01, 10.09], [13.28, 10.6, 13.04], [10.63, 6.55, 8.3], [10.75, 14.46, 2.16], [2.99, 3.83, 10.15], [7.77, 7.79, 11.5], [6.6, 2.72, 13.05], [5.62, 4.73, 10.45], [4.94, 8.68, 12.19], [8.25, 1.28, 9.43], [7.65, 0.39, 12.05], [1.42, 4.67, 0.84], [11.94, 3.25, 6.26], [14.76, 14.11, 1.21], [5.19, 6.78, 8.56], [1.87, 6.3, 10.31], [12.28, 11.13, 4.37], [8.75, 4.51, 12.33], [10.96, 9.34, 6.13], [0.66, 14.68, 6.11], [3.59, 10.26, 7.9], [13.5, 7.52, 8.65], [13.37, 14.61, 4.36], [13.31, 7.01, 0.35], [14.57, 10.83, 6.58], [0.3, 6.48, 12.78], [1.86, 6.79, 6.37], [7.78, 10.33, 3.87], [3.95, 12.95, 7.41], [4.71, 7.05, 1.35], [3.14, 3.59, 4.46], [8.34, 2.89, 4.32], [5.56, 0.91, 3.71], [8.34, 4.65, 7.99], [1.79, 9.73, 0.9], [5.91, 10.18, 14.34], [0.59, 1.01, 14.02], [10.62, 6.94, 11.1], [11.23, 13.7, 6.06], [7.79, 4.28, 1.38], [0.7, 2.31, 7.33]]}}, "density": {"method": "The volume that VASP's r²SCAN+rVV10 gave after the learned potential's quench.", "known_error": "It was about 4% under the measured density in 32 chalcogenide glasses and films.", "g_per_cm3": 5.02}, "thermal_conductivity": {"method": "Calculated by the harmonic theory of Allen and Feldman, in r²SCAN+rVV10 without spin, by our plane-wave PAW DFT code. That relaxed the cell's atoms again at its volume, to 0.003 eV/Å, and found its force constants by perturbation theory, at 300 eV and Γ. They were interpolated to 4×4×4 wavevectors, with the long-ranged forces of the Born charges. A mode's diffusivity sums its couplings to the others by the heat flux, and we gave that sum's delta function a Gaussian's standard deviation of 0.31 meV, which is four spacings of the lower half of the modes. The modes have Bose–Einstein statistics, and the structure is frozen at every temperature. Anharmonicity, the long free paths of sound waves, any electrons' heat and a film's interfaces are left out.", "known_error": "It usually reads low, and it failed its check on changes. For about 35 chalcogenide glasses and films at room temperature, it gave a median of about 0.75 of the measured value, and 0.6 to 1.15 for eight in ten. Most bulk selenides read about 0.7, as did Ge₂Sb₂Te₅, the best-measured film, while one laboratory's films and two Te-rich glasses mostly read high. It followed the changes among bulk Ge–Ga–Se glasses, but among like tellurides it did worse than assuming none. Other temperatures are unchecked, and many such glasses soften or crystallise below 600 K.", "at_300_k_w_per_m_k": 0.125, "along_x_y_and_z_at_300_k_w_per_m_k": [0.113, 0.132, 0.129], "by_temperature_w_per_m_k": {"100 K": 0.117, "150 K": 0.121, "200 K": 0.123, "250 K": 0.124, "300 K": 0.125, "400 K": 0.125, "500 K": 0.125, "600 K": 0.126}}, "dielectric_response": {"method": "Perturbation theory in r²SCAN+rVV10 by our DFT code, on one shifted k-point, with the ions' part from the harmonic modes at Γ. One soft mode can dominate that part in a cell.", "known_error": "These weren't checked against measurements, and defect levels in a quenched cell's gap can inflate them. In 99 chalcogenide cells the electronic constant was a median 6% above that of a method in VASP, and the static one 9%. In this cell, the program warned that the k-points may be too few for this response.", "electronic_dielectric_constant": 13.2, "static_dielectric_constant": 22.0, "mean_born_charges_e": {"As": 1.3, "Se": -1.48, "Te": -0.37}}, "run_times": ["r²SCAN+rVV10 relaxation, perturbation theory with a field and Allen–Feldman sums in our DFT code (102 atoms): 3,211 s on 16 vCPUs (AMD EPYC)."]}